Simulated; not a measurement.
{"formula": "LiCa3FeO6", "space_group": "R-3c", "property": "effective masses", "method": {"name": "r²SCAN+U without spin–orbit coupling or phonons, as the bare bands' conductivity masses, averaged over each edge's carriers at 300 K", "program": "The DFT code and BoltzTraP2 26.3.1"}, "notes": ["A carrier's mass is the harmonic mean over directions.", "The distance to the next band is the least at one k-point, among the states within 0.1 eV of the edge.", "The moments are held in their order, which a real crystal may have lost at 300 K. Another order, even of nearly the same energy, can halve or double a heavy mass.", "These masses can depend strongly on the U, and with the same U two codes differed by a quarter in one of our tests. Real carriers in such a crystal may hop as small polarons, which are left out.", "Coordinates of k are in the reciprocal axes of the conventional cell.", "The remaining notes are on the crystal's structure and ground state.", "In our tests on oxides, the gap in r²SCAN with a U missed measured ones by 0.5 eV on average, and was about as often too wide as too narrow.", "r²SCAN+U can choose the wrong magnetic order, or give one to a crystal that really has none."], "caution": "Some of these results are doubtful; see the notes after them.", "values": {"electron_mass_mₑ": 3.4, "electron_masses_by_direction_mₑ": {"in the ab plane": 3.3, "along c": 3.5}, "electron_density_of_states_mass_mₑ": 7.0, "effective_density_of_conduction_states_at_300_K_per_cm3": 4.6e+20, "conduction_bottom_at": "Γ", "distance_to_the_next_conduction_band_of_its_spin_eV": 0.0, "hole_mass_mₑ": 3.2, "hole_masses_by_direction_mₑ": {"in the ab plane": 4.0, "along c": 2.3}, "hole_density_of_states_mass_mₑ": 6.8, "effective_density_of_valence_states_at_300_K_per_cm3": 4.4e+20, "valence_top_at": "zone-boundary point k = (0.5, 0.5, 0)", "distance_to_the_next_valence_band_of_its_spin_eV": 0.01}, "structure": {"cell": {"a": 9.033, "c": 10.538}, "sites": [["Li", "6a", 0, 0, 0.25], ["Ca", "18e", 0.3611, 0, 0.25], ["Fe", "6b", 0, 0, 0], ["O", "36f", 0.0256, 0.1785, 0.3964]], "relaxed_in": "r²SCAN+U (U = 2.5 eV on Fe)", "starting_structure": "a guess, made by putting other elements into another crystal's structure, and relaxing or resizing it with learned potentials"}, "ground_state": {"method": "r²SCAN+U", "program": "dft", "energy_above_hull_meV_per_atom": 0, "magnetic_order": "antiferromagnetic"}, "notes_on_the_results": {"notes": ["Two bands of one spin meet at the conduction bottom, to within 5 meV."], "on_the_method": {"known_error": "We have no test on magnets or on bands as narrow as its electrons' and holes', whose masses depend strongly on the functional and the U, and whose real carriers often hop as small polarons."}}, "run_times": {"this_property": ["r²SCAN+U single point with band energies, 5 runs (22 atoms, 160 k-points, spin-polarised): from 11 s (bands at 46 k-points) to 2.4 min (bands at 320 k-points) on 16 vCPUs, summing to 7.3 min.", "BoltzTraP2, band interpolation and Boltzmann transport (22 atoms, 20 bands, 566 irreducible k-points): 8 s on 4 vCPUs (AMD EPYC).", "Together these used 2.0 vCPU-hours."]}}